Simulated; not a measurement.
{"formula": "MgAl2S4", "space_group": "Pnma", "property": "band gap", "method": {"name": "HSE06, without phonons or spin–orbit coupling, but for the values that name the coupling", "program": "our DFT code"}, "notes": ["HSE06's band edges were sought on its k-mesh, at points where the ground state's bands lie at or near their edges, and where its own levels pointed to a narrower gap. So a place that symmetry doesn't fix is usually taken from those bands, and is only rough.", "Coordinates of k are in the reciprocal axes of the conventional cell."], "caution": "The crystal's structure or ground state is in some doubt; see the notes after the results.", "structure": {"cell": {"a": 12.549, "b": 7.232, "c": 5.926}, "sites": [["Mg", "4c", 0.2344, 0.25, 0.4975], ["Al", "4a", 0, 0, 0], ["Al", "4c", 0.4147, 0.25, 0.9099], ["S", "4c", 0.0738, 0.25, 0.7711], ["S", "4c", 0.4159, 0.25, 0.2866], ["S", "8d", 0.1581, 0.5047, 0.2393]], "relaxed_in": "r²SCAN", "starting_structure": "a measured one from the Crystallography Open Database"}, "values": {"band_gap_eV": 4.06, "gap_type": "direct", "valence_top_at": "near k = (0, 0.19, 0)", "conduction_bottom_at": "near k = (0, 0.19, 0)", "least_direct_gap_eV": 4.06, "band_gap_with_spin_orbit_eV": 4.05}, "measured": ["The measured optical gap is 4.33 eV, at 13 K, by optical absorption, on a single crystal, taken here to be of the form with space group Pnma (Oh et al., Journal of Physics and Chemistry of Solids, 2000).", "A measured optical gap includes the effect of vibrations, which usually narrow it, by as much as 1 eV in the widest gaps. The exciton's binding lowers it too, and only some calculations include that. It can lie above a calculated one where the gap is indirect or forbidden, or where it is read from a Tauc plot, which depends on the kind of transition that is assumed.", "Measured: band gap 4.14 eV (single crystal, 300 K, optical energy gap)."], "ground_state": {"method": "r²SCAN", "program": "our DFT code", "energy_above_hull_meV_per_atom": 0, "band_gap_eV": 3.53, "magnetic_order": "none"}, "notes_on_the_results": {"notes": ["The gap with spin–orbit coupling is HSE06's, less the 0.01 eV that the coupling takes from the gap in r²SCAN on this structure.", "The remaining notes are on the crystal's structure and ground state.", "Only estimates put some other structures of this formula higher, so one may still be lower. They rest on stored DFT results in ABINIT's r²SCAN, shifted by a fit to the scale of our DFT code's r²SCAN. Only the shift depends on structures that a learned potential relaxed."], "on_the_method": {"known_error": "In our tests on crystals other than halides to which it gave 4 to 6 eV, HSE06 missed 14 measured band gaps by 0.4 eV on average, nearly always too narrow, and 28 edges of absorption by as much, either way."}}, "run_times": {"this_property": ["Our DFT code, HSE06 single point with band energies (28 atoms, 18 k-points, bands at 4 k-points): 89 s on 16 vCPUs (AMD EPYC).", "Our DFT code, r²SCAN+SOC single point with band energies (28 atoms, 16 k-points, with a search for the band edges): 9.4 min on 16 vCPUs (AMD EPYC).", "Together these used 2.9 vCPU-hours.", "Of these, the runs added for a study of the band edges with spin–orbit coupling used 2.5 vCPU-hours."]}}